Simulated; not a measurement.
{"formula": "MnFeGe", "space_group": "Pmmn", "property": "relaxed structure and formation energy", "method": {"name": "r²SCAN", "program": "dft", "known_error": "On magnetic metals in our tests, it missed measured formation enthalpies by 0.08 eV per atom and volumes by 2% on average. Its competing phases and elements may have used any of our builds. Put on one zero, their energies agreed within 0.13 meV per atom in nine of ten, but about one magnetic run in fifty ended in another state."}, "notes": ["A learned potential took the relaxation's first steps, and DFT finished it. No distortion of lower symmetry was looked for, except any that an order of spins or orbitals brings, so the crystal may be unstable against one.", "The hull is built from a list of measured and predicted phases of these elements, in the same method. Most of those were relaxed by a learned potential and then loosely by DFT, which in a few left the potential's cell as it was.", "In our tests the cohesive energies of 22 transition metals missed by 0.4 eV per atom on average, and a compound carries its elements' errors in proportion.", "The states at the Fermi level are averaged over about 0.1 eV.", "The formation energy is relative to antiferromagnetic δ-Mn (lower in r²SCAN than its usual form), ferromagnetic bcc Fe and diamond Ge.", "r²SCAN puts the magnetic metals Cr, Fe and Co too low in energy beside many of their compounds, so one that has been made can seem unstable, most of all where that element is among its competing phases. In our tests, the formation energies of CoSb, Co₂P, Zr₂Co, HfCo₂, FeGe, FeSi and Cr₃Si lay about 0.1 to 0.2 eV per atom above measured ones, but those of Pt's alloys with Cr or Fe (CrPt₃, FePt, FePt₃ and Fe₃Pt) lay about as far below.", "r²SCAN can give a metal moments that are too large, or that the real one lacks, and can choose the wrong order.", "r²SCAN's large moments on Mn made several metals' volumes over 5% too large in our tests."], "caution": "Some of these results are doubtful; see the notes after them.", "values": {"formation_energy_eV_per_atom": -0.166, "energy_above_hull_meV_per_atom": 0, "cohesive_energy_eV_per_atom": 4.09, "band_gap_eV": 0.0, "states_at_fermi_level_per_eV_per_atom": 0.31, "unenhanced_sommerfeld_coefficient_mJ_per_K2_per_mol_of_atoms": 0.73, "density_g_per_cm3": 7.37, "volume_Å3_per_atom": 13.78, "magnetic_order": "antiferromagnetic", "kind_of_order_is_decided_in_this_method": true, "net_moment_μB_per_formula_unit": 0.0, "dimensions_of_bonding": 3, "is_polar": false, "nearest_neighbours_Å": {"Fe–Ge": 2.46, "Mn–Ge": 2.54}, "neighbours": {"Mn": "5 Ge (1 at 2.54 and 4 at 2.61 Å), 2 Fe at 2.68 Å and 6 Mn (2 at 3.09 and 4 at 3.18 Å)", "Fe": "4 Ge (2 at 2.46 and 2 at 2.55 Å), 4 Fe at 2.56 Å and 2 Mn at 2.68 Å", "Ge": "4 Fe (2 at 2.46 and 2 at 2.55 Å) and 5 Mn (1 at 2.54 and 4 at 2.61 Å)"}, "shortest_distances_of_other_pairs_Å": {"Ge–Ge": 3.09}, "lowest_mixture_of_other_formulas": [{"formula": "Mn4FeGe3", "space_group": "P-31m", "share_of_atoms": 0.667, "formation_energy_eV_per_atom": -0.181, "structure_is_from": "the Materials Project"}, {"formula": "Fe3Ge", "space_group": "Pm-3m", "share_of_atoms": 0.333, "formation_energy_eV_per_atom": -0.075, "structure_is_from": "the Materials Project"}], "energy_above_that_mixture_meV_per_atom": -20}, "structure": {"origin_choice": 2, "cell": {"a": 3.089, "b": 4.027, "c": 6.647}, "sites": [["Mn", "2a", 0.25, 0.25, 0.1437], ["Fe", "2b", 0.25, 0.75, 0.5272], ["Ge", "2a", 0.25, 0.25, 0.7616]], "relaxed_in": "r²SCAN", "before_relaxation": {"source": "a calculated one from the Alexandria database", "space_group": "Pmmn", "origin_choice": 2, "cell": {"a": 3.191, "b": 3.807, "c": 6.528}, "sites": [["Mn", "2a", 0.25, 0.25, 0.1425], ["Fe", "2b", 0.25, 0.75, 0.5151], ["Ge", "2a", 0.25, 0.25, 0.7678]]}}, "notes_on_the_results": {"notes": ["Another structure of this formula, one built by analogy with a form of MnNiGe, in space group Pnma, lies 8 meV per atom above the crystal.", "Against the structure on which the magnetic orders were first compared, the lowest one's relaxation strains the crystal by up to 3.7% and shifts atoms by up to 0.06 Å."]}, "run_times": {"relaxation_and_ground_state": ["The learned potential PET-OMat, first guess at the structure, which DFT may not use (6 atoms): 8 s on 4 vCPUs (AMD EPYC).", "r²SCAN single point, 13 runs (spin-polarised): from 10 s (6 atoms, 392 k-points, light settings) to 28 s (6 atoms, 1,144 k-points) on 4 vCPUs, summing to 3.4 min.", "r²SCAN single point, 11 runs (12 atoms, spin-polarised): from 4 s (192 k-points, light settings) to 15 s (540 k-points) on 16 vCPUs, summing to 95 s.", "r²SCAN relaxation, 5 runs (spin-polarised): from 11 s (6 atoms, 448 k-points, 7 steps) to 18 s (12 atoms, 540 k-points, 4 steps) on 16 vCPUs, summing to 73 s.", "r²SCAN single point with band energies (12 atoms, 540 k-points, bands at 247 k-points, spin-polarised): 26 s on 16 vCPUs (AMD EPYC).", "Together these used 66 vCPU-minutes."]}}